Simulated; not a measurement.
{"formula": "RhIrTe4", "space_group": "P2/m", "property": "band gap", "method": {"name": "HSE06, without phonons or spin–orbit coupling", "program": "dft", "known_error": "In our tests HSE06 closed several narrow gaps, of up to 0.3 eV, and an optical one of 0.75 eV. A zero can also be false where the real crystal has a lower symmetry."}, "notes": ["The calculation keeps the crystal's symmetry, so it could miss a gap that needs orbitals or charges to order, or atoms to pair."], "values": {"band_gap_eV": 0.0, "band_gap_with_spin_orbit_eV": null}, "structure": {"cell": {"a": 5.42, "b": 3.93, "c": 6.813, "beta": 90.21}, "sites": [["Rh", "1a", 0, 0, 0], ["Ir", "1f", 0, 0.5, 0.5], ["Te", "2m", 0.254, 0, 0.3345], ["Te", "2n", 0.2519, 0.5, 0.8337]], "relaxed_in": "r²SCAN+rVV10", "starting_structure": "a calculated one from the Alexandria database"}, "ground_state": {"method": "r²SCAN+rVV10", "program": "dft", "energy_above_hull_meV_per_atom": 39, "band_gap_eV": 0.0, "band_gap_with_spin_orbit_eV": 0.0, "magnetic_order": "none"}, "notes_on_the_results": {"notes": ["HSE06 with spin–orbit coupling wasn't run, since so plain a metal would have no gap with it either."]}, "run_times": {"this_property": ["HSE06 single point with band energies (6 atoms, 96 k-points, bands at 12 k-points): 24 s on 16 vCPUs (AMD EPYC).", "HSE06 single point (6 atoms, 96 k-points): 11 s on 16 vCPUs (AMD EPYC).", "Together these used 9.3 vCPU-minutes."]}}